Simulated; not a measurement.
{"material": "RuAl(110) on MoB(110) (α-MoB structure)", "family": "metal films on borides", "design": {"metal": "RuAl(110)", "substrate": "MoB(110)"}, "interface": "RuAl(110) on MoB(110) (α-MoB structure)", "metal_structure": "caesium chloride", "model": "A clean film on a clean face, at 0 K. It is strained to a common cell with at least six of its atoms to a layer, and never to a smaller one or a multiple of that, even where the two lattices match, so it usually meets the face at many different sites. The work of adhesion is the work to part them, or twice the metal's surface energy if that is less. The contact angle follows from it by the Young–Dupré equation.", "method": "r²SCAN+rVV10 with PAW at 450 eV, in the DFT code. The learned potential PET-MAD searched for the face's reconstruction and the film's placing, and DFT relaxed the lowest that it found, with the ceramic's lower half held and the film's outer layers rigid. There is no dipole correction. Each material's crystal and surface energy, and an insulator's band edges, were calculated once beforehand, and aren't among this design's timed runs.", "check_against_measurements": {"summary": "The work of adhesion was compared with published wetting, mostly read at second hand (Samsonov 1973, Passerone 2006 and 2007, and others). Nearly all is of liquid drops, whose works were divided by 0.78, the median ratio of the liquids' measured tensions to the calculated surface energies. On 18 pairs, changes were 1.21 J/m² off, against 1.36 for predicting none. All 18 were calculated to wet fully, though 13 were measured at over 90°, perhaps on oxidised faces. Each value is then twice the metal's surface energy, whatever the substrate. With one disputed pair, Cu on TiB₂, the method is no better than predicting no change. The height is unchecked. Those pairs are all on TiB₂, ZrB₂ and HfB₂, so the other borides are unchecked, as are films of Sb, Bi and compounds.", "properties": {"work of adhesion": {"bar": "missed, with an error in a change of 1.21 J/m² where at most 0.45 was allowed, and 55% of signs right where 80% were needed", "least_change_taken_as_resolved": "1.3 J/m²"}}}, "warnings": ["The film is perfectly ordered, and none of its elements is let gather at a face. Its contact angle is only formal."], "work_of_adhesion_J_per_m2": 3.92, "work_to_part_J_per_m2": 3.92, "work_to_part_before_sides_relax_J_per_m2": 4.69, "work_to_part_by_PET_MAD_J_per_m2": 3.4, "given_back_as_sides_relax_J_per_m2": {"film": 0.49, "ceramic": 0.27}, "contact_angle_degrees": 63, "metal_surface_energy_J_per_m2": 2.7, "ceramic_surface_energy_mean_of_both_faces_J_per_m2": 3.14, "first_layer_above_highest_ceramic_atom_angstrom": 1.77, "first_layer_to_nearest_ceramic_atom": {"Al–Mo": {"least_angstrom": 2.47, "mean_angstrom": 2.78, "film_atoms": 6, "film_atoms_near_the_least": 4, "near_means_within_angstrom": 0.35}, "Al–B": {"least_angstrom": 2.24, "mean_angstrom": 2.76, "film_atoms": 6, "film_atoms_near_the_least": 3, "near_means_within_angstrom": 0.35}, "Ru–Mo": {"least_angstrom": 2.35, "mean_angstrom": 2.74, "film_atoms": 6, "film_atoms_near_the_least": 2, "near_means_within_angstrom": 0.35}, "Ru–B": {"least_angstrom": 2.02, "mean_angstrom": 2.28, "film_atoms": 6, "film_atoms_near_the_least": 4, "near_means_within_angstrom": 0.35}}, "in_the_top_angstrom_of_a_cell_of_the_bare_face": "4 B and 2 Mo", "area_angstrom2": 74.5, "film_principal_strains": [0.041, -0.0484], "angle_as_laid_between_film_shortest_in_plane_bond_and_face_shortest_repeat_degrees": 16.5, "k_mesh": [3, 3, 1], "crystals": ["MoB is indexed in I41/amd, with a = 3.111 Å, c = 16.931 Å, as DFT relaxed it. It started from the Crystallography Open Database's entry 9008953, which PET-MAD relaxed first.", "RuAl is indexed in Pm-3m, with a = 2.977 Å, as DFT relaxed it. It started from the Crystallography Open Database's entry 1527371, which PET-MAD relaxed first."], "structure_relaxed_by_PET_MAD": {"cell_angstrom": [[-7.64, -4.259, 0.0], [2.214, -8.517, 0.0], [0.0, 0.0, 26.989]], "elements": ["Mo", "Mo", "Mo", "Mo", "B", "B", "B", "B", "Mo", "Mo", "Mo", "Mo", "B", "B", "B", "B", "Mo", "Mo", "Mo", "Mo", "B", "B", "B", "B", "Mo", "Mo", "Mo", "Mo", "B", "B", "B", "B", "Mo", "Mo", "Mo", "Mo", "B", "B", "B", "B", "Mo", "Mo", "Mo", "Mo", "B", "B", "B", "B", "Mo", "Mo", "Mo", "Mo", "B", "B", "B", "B", "Mo", "Mo", "Mo", "Mo", "B", "B", "B", "B", "Al", "Al", "Al", "Al", "Al", "Al", "Ru", "Ru", "Ru", "Ru", "Ru", "Ru", "Al", "Al", "Al", "Al", "Al", "Al", "Ru", "Ru", "Ru", "Ru", "Ru", "Ru", "Al", "Al", "Al", "Al", "Al", "Al", "Ru", "Ru", "Ru", "Ru", "Ru", "Ru", "Al", "Al", "Al", "Al", "Al", "Al", "Ru", "Ru", "Ru", "Ru", "Ru", "Ru"], "positions_angstrom": [[-2.713, -9.8, 5.65], [-3.82, -5.542, 5.65], [-2.713, -2.976, 5.649], [-1.606, -7.235, 5.649], [-0.396, -9.177, 5.5], [-1.502, -4.918, 5.5], [-5.03, -3.6, 5.5], [-3.923, -7.859, 5.5], [-4.807, -11.476, 6.621], [-5.914, -7.217, 6.621], [-0.62, -1.301, 6.621], [0.487, -5.56, 6.621], [-0.584, -3.583, 6.202], [0.523, -7.842, 6.202], [-4.84, -9.194, 6.207], [-5.947, -4.935, 6.207], [-4.369, -3.427, 7.715], [-3.262, -7.685, 7.715], [-1.057, -9.35, 7.715], [-2.164, -5.091, 7.715], [-1.995, -2.796, 7.713], [-0.888, -7.054, 7.713], [-3.433, -9.981, 7.712], [-4.539, -5.722, 7.712], [-5.387, -9.356, 8.771], [-6.494, -5.098, 8.771], [-0.039, -3.42, 8.771], [1.068, -7.679, 8.771], [-1.274, -1.468, 8.771], [-0.167, -5.726, 8.771], [-4.153, -11.309, 8.771], [-5.26, -7.05, 8.771], [-2.727, -9.818, 9.898], [-3.852, -5.547, 9.955], [-2.697, -2.972, 9.929], [-1.584, -7.22, 9.912], [-0.34, -9.182, 9.906], [-1.475, -4.923, 9.936], [-5.06, -3.61, 9.964], [-3.962, -7.852, 9.931], [-4.852, -11.497, 10.901], [-5.937, -7.206, 10.986], [-0.6, -1.306, 10.988], [0.513, -5.542, 10.963], [-0.761, -3.605, 10.947], [0.365, -7.856, 10.938], [-4.674, -9.176, 10.944], [-5.794, -4.917, 11.016], [-4.403, -3.407, 12.227], [-3.254, -7.696, 12.121], [-1.03, -9.331, 12.095], [-2.124, -5.104, 12.204], [-2.065, -2.794, 12.244], [-0.902, -7.048, 12.185], [-3.394, -9.97, 12.126], [-4.472, -5.733, 12.325], [-5.404, -9.394, 12.989], [-6.574, -5.152, 13.112], [-0.053, -3.436, 13.011], [1.114, -7.645, 13.031], [-1.335, -1.49, 13.294], [-0.15, -5.775, 13.257], [-4.203, -11.285, 13.02], [-5.276, -7.122, 13.257], [-6.148, -5.151, 15.538], [-8.658, -6.685, 15.308], [-6.417, -10.161, 15.286], [-11.258, -7.981, 15.15], [-8.931, -11.569, 14.865], [-11.433, -12.94, 15.08], [-6.148, -2.721, 15.006], [-8.658, -4.265, 15.255], [-6.197, -7.592, 15.137], [-11.146, -5.543, 14.778], [-8.823, -9.132, 15.012], [-11.485, -10.343, 14.517], [-7.352, -3.399, 17.298], [-9.974, -4.867, 17.291], [-7.522, -8.429, 17.262], [-12.455, -6.221, 17.191], [-10.067, -9.805, 17.232], [-4.929, -6.955, 17.278], [-12.47, -8.709, 17.318], [-7.44, -5.939, 17.381], [-5.039, -9.436, 17.253], [-9.993, -7.331, 17.252], [-7.635, -10.916, 17.248], [-10.144, -12.259, 17.101], [-6.162, -5.198, 19.384], [-8.709, -6.618, 19.384], [-6.329, -10.167, 19.384], [-11.256, -8.038, 19.384], [-8.875, -11.586, 19.384], [-11.422, -13.006, 19.384], [-6.079, -2.714, 19.384], [-8.626, -4.134, 19.384], [-6.245, -7.683, 19.384], [-11.172, -5.553, 19.384], [-8.792, -9.102, 19.384], [-11.339, -10.522, 19.384], [-7.352, -3.424, 21.489], [-9.899, -4.844, 21.489], [-7.519, -8.392, 21.489], [-12.446, -6.263, 21.489], [-10.065, -9.812, 21.489], [-4.972, -6.973, 21.489], [-12.529, -8.747, 21.489], [-7.436, -5.908, 21.489], [-5.055, -9.457, 21.489], [-9.982, -7.328, 21.489], [-7.602, -10.877, 21.489], [-10.149, -12.296, 21.489]]}, "structure_relaxed_by_DFT": {"cell_angstrom": [[-7.64, -4.259, 0.0], [2.214, -8.517, 0.0], [0.0, 0.0, 26.989]], "elements": ["Mo", "Mo", "Mo", "Mo", "B", "B", "B", "B", "Mo", "Mo", "Mo", "Mo", "B", "B", "B", "B", "Mo", "Mo", "Mo", "Mo", "B", "B", "B", "B", "Mo", "Mo", "Mo", "Mo", "B", "B", "B", "B", "Mo", "Mo", "Mo", "Mo", "B", "B", "B", "B", "Mo", "Mo", "Mo", "Mo", "B", "B", "B", "B", "Mo", "Mo", "Mo", "Mo", "B", "B", "B", "B", "Mo", "Mo", "Mo", "Mo", "B", "B", "B", "B", "Al", "Al", "Al", "Al", "Al", "Al", "Ru", "Ru", "Ru", "Ru", "Ru", "Ru", "Al", "Al", "Al", "Al", "Al", "Al", "Ru", "Ru", "Ru", "Ru", "Ru", "Ru", "Al", "Al", "Al", "Al", "Al", "Al", "Ru", "Ru", "Ru", "Ru", "Ru", "Ru", "Al", "Al", "Al", "Al", "Al", "Al", "Ru", "Ru", "Ru", "Ru", "Ru", "Ru"], "positions_angstrom": [[-2.713, -9.8, 5.65], [-3.82, -5.542, 5.65], [-2.713, -2.976, 5.649], [-1.606, -7.235, 5.649], [-0.396, -9.177, 5.5], [-1.502, -4.918, 5.5], [-5.03, -3.6, 5.5], [-3.923, -7.859, 5.5], [-4.807, -11.476, 6.621], [-5.914, -7.217, 6.621], [-0.62, -1.301, 6.621], [0.487, -5.56, 6.621], [-0.584, -3.583, 6.202], [0.523, -7.842, 6.202], [-4.84, -9.194, 6.207], [-5.947, -4.935, 6.207], [-4.369, -3.427, 7.715], [-3.262, -7.685, 7.715], [-1.057, -9.35, 7.715], [-2.164, -5.091, 7.715], [-1.995, -2.796, 7.713], [-0.888, -7.054, 7.713], [-3.433, -9.981, 7.712], [-4.539, -5.722, 7.712], [-5.387, -9.356, 8.771], [-6.494, -5.098, 8.771], [-0.039, -3.42, 8.771], [1.068, -7.679, 8.771], [-1.274, -1.468, 8.771], [-0.167, -5.726, 8.771], [-4.153, -11.309, 8.771], [-5.26, -7.05, 8.771], [-2.726, -9.814, 9.896], [-3.845, -5.542, 9.925], [-2.699, -2.965, 9.921], [-1.59, -7.218, 9.907], [-0.34, -9.177, 9.908], [-1.474, -4.915, 9.92], [-5.078, -3.607, 9.928], [-3.965, -7.846, 9.923], [-4.852, -11.486, 10.902], [-5.935, -7.22, 10.982], [-0.595, -1.298, 10.993], [0.502, -5.537, 10.956], [-0.754, -3.594, 10.931], [0.368, -7.842, 10.937], [-4.681, -9.173, 10.934], [-5.801, -4.928, 10.984], [-4.42, -3.395, 12.127], [-3.255, -7.682, 12.088], [-1.012, -9.34, 12.082], [-2.111, -5.1, 12.149], [-2.09, -2.797, 12.29], [-0.892, -7.058, 12.199], [-3.385, -9.95, 12.154], [-4.461, -5.723, 12.315], [-5.403, -9.391, 12.975], [-6.526, -5.12, 13.089], [-0.034, -3.427, 13.005], [1.14, -7.643, 13.05], [-1.349, -1.492, 13.297], [-0.154, -5.772, 13.234], [-4.185, -11.284, 13.021], [-5.246, -7.101, 13.239], [-6.151, -5.171, 15.527], [-8.645, -6.708, 15.289], [-6.405, -10.162, 15.267], [-11.26, -8.013, 15.127], [-8.949, -11.597, 14.874], [-11.414, -12.965, 15.051], [-6.123, -2.739, 15.018], [-8.692, -4.262, 15.228], [-6.188, -7.612, 15.117], [-11.165, -5.575, 14.755], [-8.832, -9.145, 14.971], [-11.449, -10.396, 14.591], [-7.346, -3.415, 17.282], [-9.987, -4.892, 17.28], [-7.521, -8.452, 17.244], [-12.45, -6.245, 17.2], [-10.069, -9.823, 17.217], [-4.924, -6.966, 17.253], [-12.462, -8.727, 17.285], [-7.449, -5.953, 17.333], [-5.047, -9.447, 17.21], [-9.986, -7.352, 17.215], [-7.651, -10.946, 17.187], [-10.15, -12.286, 17.11], [-6.166, -5.211, 19.339], [-8.713, -6.631, 19.339], [-6.332, -10.18, 19.339], [-11.259, -8.05, 19.339], [-8.879, -11.599, 19.339], [-11.426, -13.019, 19.339], [-6.083, -2.727, 19.34], [-8.629, -4.146, 19.34], [-6.249, -7.695, 19.34], [-11.176, -5.566, 19.34], [-8.796, -9.115, 19.34], [-11.342, -10.534, 19.34], [-7.356, -3.437, 21.444], [-9.903, -4.856, 21.444], [-7.523, -8.405, 21.444], [-12.449, -6.276, 21.444], [-10.069, -9.825, 21.444], [-4.976, -6.986, 21.444], [-12.532, -8.76, 21.445], [-7.439, -5.921, 21.445], [-5.059, -9.47, 21.445], [-9.986, -7.34, 21.445], [-7.606, -10.889, 21.445], [-10.152, -12.309, 21.445]]}, "run_times": ["search of a film's placings with PET-MAD (112 atoms): 98 s on 16 vCPUs (AMD EPYC).", "r²SCAN+rVV10 relaxation of a slab, 5 runs (48 to 112 atoms): 67 to 217 s each on 16 vCPUs (AMD EPYC)."]}